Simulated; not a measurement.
{"formula": "Ba6As2PN", "space_group": "P2_1/c", "property": "surface energy and band edges", "of": {"face": "(0 0 1)", "terminations": ["2 Ba, with PN at 0.67 Å beneath it as cut", "Ba, with 2 As at 0.18 Å beneath it as cut"]}, "method": {"name": "r²SCAN+rVV10 on a slab", "program": "dft"}, "notes": ["The cut breaks 6.3 Ba–As (3.27 to 3.62 Å), 1.6 Ba–N (2.77 Å) and 1.6 Ba–P (3.11 Å) bonds per nm², besides 3.2 Ba–As (3.93 to 3.94 Å) contacts, for the two new faces together.", "The slab's two sides differ, so its energy and stress are their means, and any pair of numbers is in the order of the terminations.", "The slab is bare and stoichiometric. A learned potential (PET-OMat) chose its cut."], "caution": "Some of these results are doubtful; see the notes after them.", "structure": {"cell": {"a": 7.675, "b": 8.227, "c": 13.433, "beta": 124.48}, "sites": [["Ba", "4e", 0.1498, 0.0526, 0.2667], ["Ba", "4e", 0.2643, 0.6768, 0.0571], ["Ba", "4e", 0.3901, 0.205, 0.0634], ["As", "4e", 0.2749, 0.0733, 0.75], ["P", "2a", 0, 0, 0], ["N", "2d", 0.5, 0, 0.5]], "relaxed_in": "r²SCAN+rVV10", "starting_structure": "a calculated one from the Alexandria database", "slab": {"atoms": 40, "thickness_A": 22.1, "surface_cell": {"a": 7.68, "b": 8.23, "gamma": 90.0}}}, "values": {"mean_surface_energy_J_per_m2": null, "ionisation_energy_eV": null, "electron_affinity_eV": null}, "ground_state": {"method": "r²SCAN+rVV10", "program": "dft", "energy_above_hull_meV_per_atom": 54, "magnetic_order": "none"}, "notes_on_the_results": {"notes": ["As cut, the slab has an electric field inside, from a polar cut or from charge that passes between its sides, and it wasn't relaxed. Another termination of this face needn't have one. Such a field tilts a slab's levels, and makes its energy depend on its thickness. So its figures are unreliable, and none is given as a value.", "The remaining notes are on the crystal's structure and ground state.", "At its size, the gap in r²SCAN+rVV10 is typically 20 to 40% too narrow, by our tests, and can be under half the real one."], "on_the_method": {"known_error": "None applies, since it gives no value."}}, "run_times": {"this_property": ["The learned potential PET-OMat, first guess at the structure, which DFT may not use (20 atoms): 8 s on 4 vCPUs (Intel Xeon).", "The learned potential PET-OMat, screening and relaxations of candidate slabs, 4 runs (at most 128 atoms): from 58 s (1 face) to 7.3 min (14 faces) on 16 vCPUs (Intel Xeon), summing to 11 min.", "r²SCAN+rVV10 relaxation in a fixed cell, 9 runs (cell with vacuum): from 55 s (40 atoms, 6 k-points, 7 steps) to 12 min (60 atoms, 15 k-points, 12 steps) on 16 vCPUs, summing to 30 min.", "r²SCAN+rVV10 single point, 24 runs: from 14 s (20 atoms, 60 k-points) to 10 min (80 atoms, 28 k-points, cell with vacuum) on 16 vCPUs, summing to 82 min.", "r²SCAN+rVV10 single point with band energies, 4 runs: from 15 s (20 atoms, 24 k-points, bands at 1 k-point) to 11 min (60 atoms, 32 k-points, bands at 17 k-points, cell with vacuum) on 16 vCPUs (Intel Xeon), summing to 15 min.", "HSE06 single point with band energies (20 atoms, 18 k-points, bands at 2 k-points): 34 s on 32 vCPUs (Intel Xeon).", "HSE06 single point (40 atoms, 6 k-points, cell with vacuum): 4.3 min on 16 vCPUs (Intel Xeon).", "Together these used 38 vCPU-hours.", "These runs were for 6 cuts of its faces together."]}}